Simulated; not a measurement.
{"property": "binding of a point defect to a dislocation", "host": "AlP", "host_structure": "zinc-blende", "dislocation": "30° Shockley partial", "burgers_vector": "1/6⟨112⟩, 2.24 Å long", "line": "⟨110⟩", "glide_plane": "{111}", "core": "P core", "form": "glide set, with its core atoms paired along the line", "defect": "Ga in place of Al", "series": ["Substitutes for Al, and its vacancy, at the 30° Shockley partial (P core) in AlP, by defect", "Ga in place of Al at the dislocations of AlP, by dislocation"], "definition": "The defect's energy in the perfect crystal less that at its best place found at the core, each over the same cell without it, so that a positive value means attraction. The defect is defined by the atoms added and removed, and may take any shape. The main value has the Fermi level at the middle of each method's own gap, and on each side the charge that HSE06 makes stable there, among those found. The cores' own bands keep their filling.", "cell": "A periodic cell of 576 atoms, 15.5 Å long along the line, has two straight dislocations of opposite sign, joined by a ribbon of intrinsic stacking fault. Each lies 19 Å from the nearest other, and the cell was strained to cancel its mean stress, except along the line. The two cores are chemically unlike, and can carry opposite charges, which shifts each one's electrostatic potential. One dislocation takes the defect.", "method": "Plane-wave PAW DFT in our DFT code, at 0 K, with no vibrations or spin–orbit coupling. Every run has a cutoff of 330 eV (the middle of its fade, and below the program's default for many elements) and Gaussian smearing of 0.01 eV. r²SCAN relaxed the structures, at its own lattice. The values in HSE06 and a dielectric-dependent r²SCAN hybrid (13.6% exact exchange, which is 1/ε∞ in r²SCAN) are single points on those. Each supercell's energy follows our DFT code's search for lower electronic states, magnetic ones included. The reference is a perfect supercell of 576 atoms with the same length along the line. Forces are under 0.02 eV/Å, at the k-point (¼, ¼, ¼). Charged cells have Kumagai and Oba's correction, with r²SCAN's static permittivity (a mean of 9.5), and the two cells are aligned by the potential at the atoms farthest from the cores. A charge counts only where our own test finds its carriers bound to the defect, and not spread through the cell or along a core. A carrier that only a hybrid's own relaxation would trap is missed.", "search": "At the core the learned potential PET-MAD made 67 relaxations, from unlike sites and from random leaps. At each charge of the main search another learned potential relaxed 47 starts. DFT relaxed 17 structures: the lowest of those and some sites picked for their strain or bonding, and at other charges its own lowest and some with a bond opened. The perfect crystal was searched likewise, with 4 in DFT.", "known_errors": "This kind of calculation missed its small check against measurements. In Si, r²SCAN binds neutral O 44% and neutral B 90% more strongly than measured, and neutral Au 53% more weakly, though measurements average over sites. A weaker check of sites, mostly against images of nitride alloys, passed with 9 of 10: in eight cases in GaN, AlN and diamond (four from one experiment) r²SCAN puts the solute on the observed side of the core, as its size alone would, and in GaN it picks the dislocation that gathers more Al, but not the one that gathers more Mg. Binding energies in other hosts, and the charge levels, are unchecked. In 15 repeats, a cell with 1.8 times the atoms changed r²SCAN's binding by 0.025 eV (3%) on average, and by up to 0.08 eV (20%) for a charged dopant in GaAs. In 5, a longer line changed it by 0.016 eV (1%) on average. In 29 random cases, two searches from different seeds, one twice as wide and neither with exchanges of atoms, gave main values within 0.05 eV in 25. For a vacancy and an interstitial in SiC they differed by 0.6 and 0.7 eV (19 and 66%). In 6 cases the energy at some charge differed by over 0.1 eV, so the other charges and the levels are less sure. On 67 bindings in 14 semiconductors, r²SCAN in VASP differed by 0.024 eV (2%) on average, and at most by 0.18 eV (43%), for Cu in InP. That leaves out five in which VASP ended in another spin state, and those in which it gave no value. In 58 tests of r²SCAN, PBEsol and RPBE on small cells, these settings gave forces within 0.5% of those at 600 eV with the default cores.", "doubts": ["Some of these results are doubtful; see the notes after them."], "charge": {"at_the_core": 0, "in_the_perfect_crystal": 0}, "binding_energy_eV": {"r²SCAN": 0.04, "HSE06": 0.03, "dielectric-dependent r²SCAN hybrid": 0.03}, "by_charge": {"+2": {"r²SCAN at the core": "changes the other dislocation's bonds, probably by passing carriers to it", "r²SCAN in the perfect crystal": "leaves holes in a band"}, "0": {"r²SCAN at the core": "4 P at 2.32–2.41 Å, 0.0 μB", "r²SCAN in the perfect crystal": "4 P at 2.37 Å, 0.0 μB", "binding_eV": {"r²SCAN": 0.04, "HSE06": 0.03}}, "−2": {"r²SCAN at the core": "4 P at 2.32–2.40 Å, 0.0 μB, but not stable while the clean core is neutral, so the core itself may hold these carriers", "r²SCAN in the perfect crystal": "leaves electrons in a band"}}, "charge_levels": {"about": "Transitions between the charges that count, in eV above the perfect crystal's valence edge, so with no shallow, hydrogen-like ones. HSE06 has only the charges that r²SCAN makes stable, or nearly so, in or near its gap, at the core or in the crystal. The core's are given only within the window in which the clean core stays neutral, as judged by the clean array's bands and by opening a bond to trap two carriers.", "r²SCAN": {"crystal's_gap": 1.92, "in_the_perfect_crystal": "none found", "window": [1.04, 1.38], "at_the_core": "none found", "binding_eV_with_the_Fermi_level_at_the_window's_ends": [0.04, 0.04]}, "HSE06": {"crystal's_gap": 2.28, "in_the_perfect_crystal": "none found", "window": [1.08, 1.72], "at_the_core": "none found", "binding_eV_with_the_Fermi_level_at_the_window's_ends": [0.03, 0.03]}}, "by_place": {"about": "r²SCAN's binding at each unlike place that it relaxed, with the charge 0 there and in the perfect crystal. It leaves out 2 where the defect didn't hold that charge or the other dislocation changed, which may be lower.", "columns": ["x from the core's middle (Å)", "y", "the clean site's volume (% over the crystal's)", "nearest atoms", "binding (eV)"], "rows": [[-0.2, -3.0, 0.4, "4 P at 2.32–2.41 Å", 0.04], [-0.2, -3.0, 1.0, "4 P at 2.35–2.40 Å", 0.04], [1.9, 0.2, -0.5, "4 P at 2.35–2.39 Å", 0.03], [0.9, -6.2, -2.7, "4 P at 2.33–2.36 Å", 0.01], [-8.6, 9.8, 0.1, "4 P at 2.37–2.38 Å", 0.0, "between the dislocations"], [1.8, 0.2, 8.7, "4 P at 2.37–2.47 Å", -0.01]]}, "structures_in_r²SCAN": {"about": "Of the main states. Atoms are given in Å from the guest, with z along the line, and at the core y normal to {111}. The crystal's nearest neighbours are 2.37 Å apart. A Löwdin charge depends on its basis, and suits only a comparison of the two places.", "clean_core": {"period_ang": 7.75, "in_7.75_ang_of_line": {"rings_of_3_4_5_or_7_atoms": {"5": 3}, "atoms_without_their_four_usual_neighbours": {"P bonded to 3 Al and 1 P": 2}}, "shortest_and_longest_bonds_ang": {"Al–P": [2.32, 2.46], "P–P": [2.28, 2.28]}, "least_and_greatest_bond_angle_deg": [90, 125]}, "at_the_core": {"ang_from_the_core's_middle": 3.0, "side": "the extra half-plane's (compressed)", "clean_site's_Voronoi_volume_percent_over_the_crystal's": 0.4, "clean_site's_neighbours": {"P": 4}, "nearest_atoms": "4 P at 2.32–2.41 Å", "ang_off_its_site": 0.0, "host_atoms_that_moved_over_0.3_bonds": 0, "Lowdin_charge_e": 0.13, "moment_added_to_the_cell_muB": 0.0, "atoms": ["Ga 0.00 0.00 0.00", "P 1.20 -0.86 1.80", "P -2.22 -0.73 0.07", "P 1.06 -0.62 -2.06", "P 0.00 2.31 0.67", "Al 0.03 0.00 3.65", "Al 3.36 0.07 1.61", "Al -3.24 0.11 -1.86", "P 0.05 2.30 2.95", "Al -2.22 -3.09 0.00", "Al 1.11 -3.02 -2.08", "Al 1.16 -3.19 1.79", "Al 2.03 3.27 -0.34", "Al -3.31 0.10 2.02", "Al -2.08 3.31 0.31", "Al 3.29 0.12 -2.25", "Al 0.02 0.00 -4.10", "P -2.97 2.48 -1.77"]}, "in_the_perfect_crystal": {"nearest_atoms": "4 P at 2.37 Å", "ang_off_its_site": 0.0, "host_atoms_that_moved_over_0.3_bonds": 0, "Lowdin_charge_e": 0.14, "moment_added_to_the_cell_muB": 0.0, "relaxation_volume_from_the_cell's_pressure_ang3": -0.5, "atoms": ["Ga 0.00 0.00 0.00", "P 0.00 2.37 0.00", "P -2.24 -0.79 0.00", "P 1.12 -0.79 -1.94", "P 1.12 -0.79 1.94", "Al 3.35 0.00 -1.94", "Al 2.24 3.16 0.00", "Al 3.35 0.00 1.94", "Al 1.12 -3.16 -1.94", "Al 1.12 -3.16 1.94", "Al -1.12 3.16 1.94", "Al -1.12 3.16 -1.94", "Al -2.23 -3.16 0.00", "Al -3.35 0.00 1.94", "Al -3.35 0.00 -1.94", "Al 0.00 0.00 -3.87", "Al 0.00 0.00 3.87"]}}, "notes_on_the_results": {"doubts": ["In r²SCAN the clean cell would itself take up charge at that Fermi level, so the neutral line isn't the true reference there."]}, "run_times": ["r²SCAN relaxation of the host alone in the dipole's cell, with a search for lower electronic states, in our DFT code (576 atoms): 26 s on one H100.", "a search of a defect's sites and shapes, with the learned potential PET-MAD, 2 runs (576 atoms): 219 to 305 s each on 16 vCPUs (AMD EPYC 9755).", "r²SCAN relaxation of the defect in the dipole's cell, with a search for lower electronic states, in our DFT code, 17 runs (576 atoms): 26 to 118 s each on one H100.", "relaxations with a learned potential, and not DFT, 6 runs (576 atoms): 4 to 6 s each on one shared H100.", "r²SCAN relaxation of the host after the guest has left, in the dipole's cell, with a search for lower electronic states, in our DFT code, 2 runs (576 atoms): 37 to 38 s each on one H100.", "HSE06 single point of the defect in the dipole's cell, with a search for lower electronic states, in our DFT code, 3 runs (576 atoms): 46 to 47 s each on one H100.", "HSE06 single point of the host alone in the dipole's cell, with a search for lower electronic states, in our DFT code (576 atoms): 45 s on one H100.", "r²SCAN relaxation of carriers that the clean core traps, in the dipole's cell, with a search for lower electronic states, in our DFT code, 2 runs (576 atoms): 28 to 35 s each on one H100.", "HSE06 single point of carriers that the clean core traps, in the dipole's cell, with a search for lower electronic states, in our DFT code (576 atoms): 48 s on one H100.", "dielectric-dependent r²SCAN hybrid single point of the defect in the dipole's cell, with a search for lower electronic states, in our DFT code (576 atoms): 67 s on one H100.", "dielectric-dependent r²SCAN hybrid single point of the host alone in the dipole's cell, with a search for lower electronic states, in our DFT code (576 atoms): 65 s on one H100.", "r²SCAN relaxation of the host alone in the perfect supercell, with a search for lower electronic states, in our DFT code (576 atoms): 24 s on one H100.", "r²SCAN relaxation of the defect in the perfect supercell, with a search for lower electronic states, in our DFT code, 4 runs (576 atoms): 26 to 43 s each on one H100.", "HSE06 single point of the defect in the perfect supercell, with a search for lower electronic states, in our DFT code (576 atoms): 48 s on one H100.", "HSE06 single point of the host alone in the perfect supercell, with a search for lower electronic states, in our DFT code (576 atoms): 44 s on one H100.", "dielectric-dependent r²SCAN hybrid single point of the defect in the perfect supercell, with a search for lower electronic states, in our DFT code (576 atoms): 67 s on one H100.", "dielectric-dependent r²SCAN hybrid single point of the host alone in the perfect supercell, with a search for lower electronic states, in our DFT code (576 atoms): 68 s on one H100."]}